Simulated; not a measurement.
{"formula": "CaSnV2O8", "space_group": "C2/m", "property": "Seebeck coefficient against doping and temperature", "of": {"carriers": "electrons"}, "method": {"name": "Boltzmann equation at a constant relaxation time, on HSE06's bands with spin–orbit coupling, as our own script fitted them to its levels and r²SCAN's", "program": "The DFT code and BoltzTraP2 26.3.1", "known_error": "In our only tests with gaps over 1 eV in r²SCAN, on three oxides and TiCoSb, whose gaps reach 2.2 eV, it fell short of all 14 measured coefficients, typically by a third."}, "notes": ["BoltzTraP2 interpolated the bands from 331 k-points that symmetry leaves distinct, and misses further points near the edges by about 1 meV.", "Each mass is that of one parabolic band with as many electrons and the same conductivity or Seebeck coefficient.", "The values without an axis are for grains of all orientations side by side. In so low a symmetry the axes are the conductivity's principal ones, which are found anew at each doping and temperature.", "While one sign of carrier conducts, the coefficient depends on how the relaxation time changes with energy, and not on its length. The second set of values has scattering in proportion to the density of states, which in doped crystals missed measurements by more, nearly always falling short, and sometimes had the wrong sign.", "Doping only moves the Fermi level in the static crystal's bands, which is crude at 10²¹ per cm³. Phonon drag and polarons are left out, and whether the crystal can be so doped or so heated isn't calculated.", "The remaining notes are on the crystal's structure and ground state.", "In our tests on thirteen oxides of pentavalent V, the gap in r²SCAN was from 13% narrower than the measured one to 30% wider, and more often wider."], "caution": "Some of these results are doubtful; see the notes after them.", "structure": {"cell": {"a": 8.543, "b": 5.712, "c": 6.95, "beta": 90}, "sites": [["Ca", "2a", 0, 0, 0], ["Sn", "2c", 0, 0, 0.5], ["V", "4i", 0.3629, 0, 0.7299], ["O", "4i", 0.2358, 0, 0.5437], ["O", "4i", 0.2708, 0, 0.936], ["O", "8j", 0.0236, 0.2418, 0.2816]], "relaxed_in": "r²SCAN", "starting_structure": "a calculated one from the Open Quantum Materials Database"}, "values": {"net_doping_per_cm3": [1e+18, 1e+19, 1e+20, 1e+21], "seebeck_coefficient_microvolt_per_K": {"300 K": [-705, -506, -310, -128], "600 K": [-771, -572, -374, -177], "900 K": [-796, -598, -399, -199]}, "seebeck_coefficient_with_scattering_by_density_of_states_microvolt_per_K": {"300 K": [-650, -453, -262, -114], "600 K": [-763, -565, -369, -187], "900 K": [-805, -606, -408, -213]}, "seebeck_coefficient_by_axis_microvolt_per_K": {"best conducting": {"300 K": [-712, -514, -318, -135], "600 K": [-779, -581, -382, -185], "900 K": [-803, -604, -406, -205]}, "second": {"300 K": [-694, -495, -299, -114], "600 K": [-754, -555, -357, -159], "900 K": [-780, -582, -383, -183]}, "third": {"300 K": [-680, -481, -285, -103], "600 K": [-741, -543, -345, -148], "900 K": [-771, -573, -374, -176]}}, "conductivity_over_relaxation_time_1e18_per_ohm_m_s": {"300 K": [0.011, 0.11, 1.1, 10], "600 K": [0.0096, 0.096, 0.95, 9.1], "900 K": [0.0088, 0.088, 0.87, 8.4]}, "conductivity_over_relaxation_time_by_axis_1e18_per_ohm_m_s": {"best conducting": {"300 K": [0.022, 0.22, 2.2, 21], "600 K": [0.021, 0.21, 2.1, 20], "900 K": [0.02, 0.2, 2.0, 19]}, "second": {"300 K": [0.0069, 0.069, 0.68, 6.0], "600 K": [0.0055, 0.055, 0.54, 4.9], "900 K": [0.0047, 0.047, 0.46, 4.3]}, "third": {"300 K": [0.0036, 0.036, 0.35, 2.8], "600 K": [0.0026, 0.026, 0.25, 2.2], "900 K": [0.0021, 0.021, 0.21, 1.8]}}, "fermi_level_above_the_conduction_band_bottom_eV": {"300 K": [-0.15, -0.09, -0.02, 0.06], "600 K": [-0.35, -0.23, -0.11, 0.03], "900 K": [-0.56, -0.38, -0.2, -0.01]}, "conductivity_mass_in_electron_masses": {"300 K": [2.6, 2.6, 2.6, 2.8], "600 K": [2.9, 2.9, 3.0, 3.1], "900 K": [3.2, 3.2, 3.2, 3.3]}, "seebeck_mass_in_electron_masses": {"300 K": [5.1, 5.1, 5.1, 4.9], "600 K": [4.3, 4.3, 4.3, 3.9], "900 K": [3.5, 3.5, 3.5, 3.2]}, "highest_power_factor_over_relaxation_time_1e10_W_per_m_K2_s": {"300 K": 17, "600 K": 29, "900 K": 33}, "doping_at_that_power_factor_per_cm3": {"300 K": 7e+20, "600 K": 1e+21, "900 K": 1e+21}, "seebeck_coefficient_at_that_power_factor_microvolt_per_K": {"300 K": -160, "600 K": -180, "900 K": -199}, "gap_of_these_bands_eV": 4.66}, "ground_state": {"method": "r²SCAN", "program": "dft", "energy_above_hull_meV_per_atom": 2, "magnetic_order": "none"}, "notes_on_the_results": {"notes": ["The bands are r²SCAN's, corrected by a fit to HSE06's own levels at 47 k-points. Near the edges the fit misses a point that is left out of it by about 5 meV, on average.", "The bands have a gap of 4.66 eV, against a gap of 3.49 eV in r²SCAN with spin–orbit coupling.", "Within 0.3 eV of their bottom, the conduction bands have minima at a point near k = (0.01, 0.63, 0) (2 valleys). Here k is in the reciprocal axes of the conventional cell. Valleys with a barrier of under 15 meV between them count as one.", "The highest power factor is sought among the dopings of 10¹⁷ to 10²¹ per cm³ that give the coefficient the carriers' own sign, and leave the Fermi level within 0.5 eV of the gap. At 900 K it is still rising at one of those limits."]}, "run_times": {"this_property": ["r²SCAN+SOC single point with band energies, 6 runs (12 atoms, 48 k-points): from 11 s (bands at 11 k-points) to 36 s (bands at 99 k-points) on 16 vCPUs, summing to 2.2 min.", "Gaussian-process model of a hybrid's correction to the bands, 3 runs: 2 to 3 s each on 4 vCPUs (Intel Xeon), summing to 7 s.", "HSE06+SOC single point with band energies, 2 runs (12 atoms, 24 k-points, light settings): 87 s (bands at 16 k-points) and 99 s (bands at 20 k-points) on 16 vCPUs (Intel Xeon).", "BoltzTraP2, band interpolation and Boltzmann transport (12 atoms, 13 bands, 331 irreducible k-points): 6 s on 4 vCPUs (Intel Xeon).", "BoltzTraP2, band interpolation and search for valleys (12 atoms, 13 bands, 331 irreducible k-points): 3 s on 4 vCPUs (Intel Xeon).", "Together these used 86 vCPU-minutes."]}}